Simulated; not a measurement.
{"formula": "VNi3", "space_group": "I4/mmm", "property": "relaxed structure and ground state", "method": {"name": "vdW-DF-cx", "program": "VASP 6.6.1", "in_general": "The crystal is relaxed with density functional theory in VASP, a plane-wave PAW code, using vdW-DF-cx, a nonlocal van der Waals functional, with spin. DFT starts from a learned potential's guess (PET-MAD or PET-OMat) where that lies near the starting structure, and from the starting structure too where the guess goes far. A few collinear magnetic orders are tried wherever a moment survives, and the relaxation keeps the starting symmetry unless such an order lowers it. All this is at 0 K, for perfectly ordered crystals, without zero-point energy, spin–orbit coupling or a Hubbard U. VASP gives the energies, forces and stresses, and our own optimiser moves the atoms and the cell, with the stress corrected for the finite cutoff."}, "structure": {"cell": {"a": 3.486, "c": 7.125}, "sites": [["V", "2a", 0, 0, 0], ["Ni", "2b", 0, 0, 0.5], ["Ni", "4d", 0, 0.5, 0.25]], "relaxed_in": "vdW-DF-cx", "starting_structure": "a measured one from the Crystallography Open Database", "before_relaxation": {"space_group": "I4/mmm", "cell": {"a": 3.54, "c": 7.22}, "sites": [["V", "2a", 0, 0, 0], ["Ni", "2b", 0, 0, 0.5], ["Ni", "4d", 0, 0.5, 0.25]]}}, "values": {"volume_Å3_per_atom": 10.82, "density_g_per_cm3": 8.71, "formation_energy_eV_per_atom": -0.268, "band_gap_eV": 0.0, "magnetic_order": "none"}, "measured": ["Measured at an unlisted temperature: a = 3.540 Å and c = 7.220 Å (High Temp. Alloys: Theory Des., Conf. Proc., page 115, 1984; COD 1537762). The relaxed volume is 4.3% smaller."], "notes_on_the_results": {"notes": ["Relaxed VNi₃: space group I4/mmm, 4 atoms in the primitive cell, 10.82 Å³ per atom, 8.71 g/cm³", "Neighbours: V has 12 Ni (4 at 2.47 and 8 at 2.49 Å) [cuboctahedron]. Ni1 has 4 V at 2.47 Å and 8 Ni at 2.49 Å [cuboctahedron]. Ni2 has 8 Ni (4 at 2.47 and 4 at 2.49 Å) and 4 V at 2.49 Å [cuboctahedron]. The shortest V–V distance is 3.49 Å.", "Formation energy: −0.268 eV per atom, from bcc V (space group Im-3m) and ferromagnetic fcc Ni (space group Fm-3m).", "Magnetism: no moments. No lower state came from starting with parallel or opposed spins.", "Band gap (vdW-DF-cx): none, so it is a metal. The density of states at the Fermi level, averaged over about 0.1 eV, is 0.61 per eV per atom."]}, "run_times": {"this_calculation": ["VASP, vdW-DF-cx single point, 8 runs (light settings): from 28 s (4 atoms, 600 k-points) to 3.9 min (8 atoms, 300 k-points, spin-polarised) on 16 vCPUs, summing to 13 min.", "The learned potential PET-OMat, finite-difference Hessian to precondition DFT's relaxation, 2 runs (4 atoms): 7 to 10 s each on 4 vCPUs (AMD EPYC).", "VASP, vdW-DF-cx relaxation, 2 runs (4 atoms): 2.3 min (432 k-points, 5 steps) and 7.0 min (15×15×15 k-mesh, 3 steps) on 16 vCPUs (AMD EPYC).", "VASP, vdW-DF-cx single point with band energies (4 atoms, 1,024 k-points, bands at 307 k-points): 93 s on 16 vCPUs (AMD EPYC).", "Together these used 6.3 vCPU-hours."]}}